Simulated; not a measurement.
{"formula": "Sc4SbAs3", "space_group": "Cmmm", "property": "band gap", "method": {"name": "HSE06, without phonons or spin–orbit coupling, but for the values that name the coupling", "program": "dft", "known_error": "In our tests HSE06 closed several narrow gaps, of up to 0.3 eV, and an optical one of 0.75 eV. A zero can also be false where the real crystal has a lower symmetry."}, "values": {"band_gap_eV": 0.0, "band_gap_with_spin_orbit_eV": 0.0}, "structure": {"cell": {"a": 7.903, "b": 11.162, "c": 3.936}, "sites": [["Sc", "4g", 0.2369, 0, 0], ["Sc", "4j", 0, 0.2437, 0.5], ["Sb", "2c", 0.5, 0, 0.5], ["As", "2d", 0, 0, 0.5], ["As", "4e", 0.25, 0.25, 0]], "relaxed_in": "r²SCAN", "starting_structure": "a calculated one from the Alexandria database"}, "ground_state": {"method": "r²SCAN", "program": "dft", "energy_above_hull_meV_per_atom": 29, "band_gap_eV": 0.0, "band_gap_with_spin_orbit_eV": 0.0, "magnetic_order": "none"}, "notes_on_the_results": {"notes": ["When HSE06 is made self-consistent with spin–orbit coupling, there is still no gap."]}, "run_times": {"this_property": ["HSE06 single point with band energies (8 atoms, 96 k-points, bands at 5 k-points): 28 s on 16 vCPUs (AMD EPYC).", "r²SCAN+SOC single point with band energies (8 atoms, 144 k-points, with a search for the band edges over many further k-points): 14 s on 16 vCPUs (AMD EPYC).", "HSE06+SOC single point with band energies (8 atoms, 96 k-points, bands at 1 k-point): 2.4 min on 16 vCPUs (AMD EPYC).", "Together these used 49 vCPU-minutes."]}}